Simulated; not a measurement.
{"material": "amorphous Hf₃₁Y₂₉Zr₂₆Al₁₄ oxide", "nominal_atomic_percent": {"Al": 5.03, "Hf": 11.13, "O": 64.09, "Y": 10.41, "Zr": 9.34}, "how_its_cells_were_made": "The learned potential PET-MAD-S 1.6 cooled 6 melts of about 101 atoms (starting temperature 4400 to 4500 K) at 98 to 99 K/ps, with its pressure corrected to DFT's, to 45% of their starting temperature, and then to 300 K in a few ps. VASP, in r²SCAN+rVV10 without spin, then relaxed each glass's atoms and volume at 0 K. Springs kept the hot anions from pairing. So fast a quench leaves more disorder than a real glass has, and the composition may really crystallise or unmix.", "cell": "Number 1 of 6. One cell's values scatter about the glass's.", "atoms_in_the_cell": {"Al": 5, "Hf": 11, "O": 64, "Y": 11, "Zr": 9}, "structure": {"method": "A learned potential's quench, last relaxed in r²SCAN+rVV10 by our DFT code.", "cubic_cell_side_angstrom": 10.923, "positions_angstrom": {"Al": [[3.19, 6.15, 3.4], [0.82, 9.32, 3.6], [2.79, 4.98, 10.01], [7.89, 10.09, 5.53], [3.66, 8.83, 8.18]], "Hf": [[9.43, 6.72, 3.1], [10.63, 8.54, 6.19], [4.71, 3.7, 2.72], [0.14, 8.89, 9.43], [6.35, 6.26, 1.73], [8.46, 6.84, 9.58], [5.25, 6.83, 9.24], [10.12, 4.87, 6.55], [3.4, 1.46, 10.6], [0.85, 6.82, 0.96], [8.75, 3.4, 1.23]], "O": [[2.76, 4.46, 2.99], [1.81, 1.66, 1.24], [1.91, 8.78, 8.16], [1.51, 8.67, 0.04], [6.69, 3.01, 2.92], [8.71, 1.27, 1.77], [10.8, 10.48, 2.58], [5.27, 10.91, 3.32], [6.51, 5.07, 5.51], [5.33, 1.28, 10.04], [6.98, 10.15, 0.56], [9.09, 3.25, 5.83], [8.6, 0.82, 8.76], [1.15, 1.57, 7.23], [6.65, 2.42, 5.6], [6.74, 6.82, 10.72], [4.05, 7.21, 7.57], [1.11, 2.04, 3.85], [6.34, 8.81, 5.21], [3.47, 10.68, 0.76], [6.9, 7.73, 8.33], [8.7, 8.64, 6.15], [0.94, 9.85, 5.28], [5.4, 4.96, 8.58], [9.58, 3.3, 3.13], [5.26, 8.0, 2.03], [6.89, 10.88, 6.87], [4.19, 2.53, 4.25], [1.71, 5.14, 8.62], [10.25, 3.51, 8.23], [5.55, 4.6, 0.84], [8.02, 10.25, 3.67], [2.47, 7.05, 2.05], [0.99, 4.57, 5.86], [8.94, 5.11, 10.68], [3.62, 3.43, 10.06], [3.92, 10.28, 7.3], [10.7, 6.86, 9.9], [10.46, 3.02, 0.13], [3.65, 6.46, 10.43], [2.63, 6.89, 4.87], [4.22, 2.22, 7.03], [7.74, 7.75, 2.58], [4.36, 2.15, 1.51], [10.85, 5.57, 2.28], [4.96, 5.73, 3.19], [10.54, 10.5, 10.67], [0.26, 6.81, 6.87], [6.8, 2.97, 8.18], [9.11, 0.5, 5.72], [1.83, 0.54, 9.72], [4.71, 8.86, 9.61], [1.43, 4.92, 0.25], [10.19, 7.93, 1.54], [7.99, 5.21, 2.45], [10.65, 8.02, 4.15], [2.89, 0.53, 5.27], [9.02, 5.81, 4.96], [8.93, 8.78, 9.71], [8.8, 5.94, 7.82], [7.3, 2.71, 0.14], [2.21, 9.69, 2.63], [10.77, 9.98, 7.74], [3.62, 4.65, 6.26]], "Y": [[2.35, 2.81, 5.68], [3.17, 0.84, 3.08], [3.67, 8.52, 0.74], [10.72, 1.34, 9.05], [8.98, 9.85, 1.35], [6.44, 1.12, 1.49], [7.02, 10.12, 9.22], [9.91, 1.21, 3.81], [0.93, 3.53, 2.25], [5.03, 0.67, 5.76], [7.25, 6.99, 6.29]], "Zr": [[10.76, 4.65, 9.77], [1.92, 10.73, 6.9], [7.79, 3.94, 4.37], [5.8, 3.33, 9.94], [1.29, 10.66, 0.92], [6.3, 9.18, 3.3], [5.4, 3.78, 6.76], [8.08, 1.77, 7.04], [2.35, 6.11, 6.67]]}}, "density": {"method": "The volume that VASP's r²SCAN+rVV10 gave after the learned potential's quench.", "known_error": "It was 4% from the measured density (root mean square) in 45 oxide glasses and dense films.", "g_per_cm3": 6.27}, "thermal_conductivity": {"method": "Calculated by the harmonic theory of Allen and Feldman, in r²SCAN+rVV10 without spin, by our plane-wave PAW DFT code. That relaxed the cell's atoms again at its volume, to 0.003 eV/Å, and found its force constants by perturbation theory, at 500 eV and Γ. They were interpolated to 4×4×4 wavevectors, with the long-ranged forces of the Born charges. A mode's diffusivity sums its couplings to the others by the heat flux, and we gave that sum's delta function a Gaussian's standard deviation of 1.1 meV, which is four spacings of the lower half of the modes. The modes have Bose–Einstein statistics, and the structure is frozen at every temperature. Anharmonicity, the long free paths of sound waves, any electrons' heat and a film's interfaces are left out.", "known_error": "It usually reads low, and it failed its check on films. For about 55 bulk oxide glasses at room temperature, it gave a median 0.8 of the measured value, and 0.65 to 1.1 for eight in ten. About a quarter of those were measured as diffusivities, which we multiplied by our own heat capacities. For 19 oxide and nitride films the median was 0.8 too, but that range was 0.5 to 1.6, and it predicted the changes between one laboratory's films no better than assuming none. In–Zn and In–Ga–Zn oxides read 0.45 to 0.75, and no oxide of Hf or Zr could be checked. Other temperatures are nearly unchecked, and the cold values can be much lower still, as Si₃N₄'s was at 100 K.", "at_300_k_w_per_m_k": 0.84, "along_x_y_and_z_at_300_k_w_per_m_k": [0.862, 0.851, 0.808], "by_temperature_w_per_m_k": {"100 K": 0.407, "150 K": 0.571, "200 K": 0.692, "250 K": 0.779, "300 K": 0.84, "400 K": 0.917, "500 K": 0.959, "600 K": 0.984}}, "dielectric_response": {"method": "Perturbation theory in r²SCAN+rVV10 by our DFT code, on a shifted 2×2×2 mesh, with the ions' part from the harmonic modes at Γ. One soft mode can dominate that part in a cell.", "known_error": "These weren't themselves checked against measurements. In 356 oxide cells both constants were a median 2% above those of a method in VASP, whose static constant erred by about 25% against measured oxides. That one was 1.6 to 1.8 times too high for five of nine films with much La or Zr, and only 0.4 to 0.6 of the four highest measured constants, those of Nb₂O₅, SrTa₂O₆, LaLuO₃ and a bismuth borate.", "electronic_dielectric_constant": 4.02, "static_dielectric_constant": 17.2, "mean_born_charges_e": {"Al": 2.84, "Hf": 4.75, "O": -2.37, "Y": 3.86, "Zr": 4.78}}, "run_times": ["r²SCAN+rVV10 relaxation, perturbation theory with a field and Allen–Feldman sums in our DFT code (100 atoms): 700 s on 16 vCPUs (AMD EPYC)."]}